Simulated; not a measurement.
{"formula": "Zr2MnIr", "space_group": "P4/mmm", "property": "plasma frequency and Fermi velocity", "method": {"name": "r²SCAN", "program": "The DFT code and BoltzTraP2 26.3.1", "known_error": "In our tests on 28 metals, its plasma frequencies missed the measured ones by 13% in the median and were mostly too high, most of all in the magnets Fe and FeSn, at 1.7 and 2.6 times the measured."}, "notes": ["BoltzTraP2 interpolated the bands from 272 irreducible k-points. The sums over the Fermi surface are at 300 K, without spin–orbit coupling. The plasma frequency is Drude's, unscreened. All electrons are taken to have one mean free path λ, which isn't calculated. Correlations that make electrons heavier are left out.", "These are the figures of the magnetic order that is given, and can change much with that order.", "The remaining notes are on the crystal's structure and ground state.", "r²SCAN can give a metal moments that are too large, or that the real one lacks, and can choose the wrong order."], "structure": {"cell": {"a": 4.706, "c": 3.227}, "sites": [["Zr", "2e", 0, 0.5, 0.5], ["Mn", "1a", 0, 0, 0], ["Ir", "1c", 0.5, 0.5, 0]], "relaxed_in": "r²SCAN", "starting_structure": "a calculated one from the Alexandria database"}, "values": {"plasma_frequency_eV": 5.28, "rms_fermi_velocity_1e5_m_per_s": 4.84, "resistivity_times_mean_free_path_1e-16_ohm_m2": 9.03, "lowest_plasma_frequency_eV": 5.19, "highest_plasma_frequency_eV": 5.45, "resistivity_times_mean_free_path_along_best_axis_1e-16_ohm_m2": 8.43, "resistivity_times_mean_free_path_along_worst_axis_1e-16_ohm_m2": 9.36, "spin_polarisation_of_current_percent": 26}, "ground_state": {"method": "r²SCAN", "program": "dft", "energy_above_hull_meV_per_atom": 134, "magnetic_order": "ferromagnetic"}, "notes_on_the_results": {"notes": ["The plasma frequency is 5.19 eV in the ab plane and 5.45 along c, with a root mean square of 5.28.", "The resistivity times λ is 9.36 × 10⁻¹⁶ Ω m² in the ab plane and 8.43 along c, with a harmonic mean of 9.03.", "The mean plasma frequency is 4.19 eV for the majority spin and 3.22 eV for the minority spin, which add in squares. In these sums the two spins have 0.36 and 0.46 states per eV and atom, with root-mean-square velocities of 5.80 and 3.94 × 10⁵ m/s. With one relaxation time, the current's spin polarisation is 26%, in favour of the majority spin."]}, "run_times": {"this_property": ["r²SCAN single point with band energies (4 atoms, 2,744 k-points, bands at 110 k-points, spin-polarised): 69 s on 4 vCPUs (Intel Xeon).", "r²SCAN single point with band energies, 2 runs (4 atoms, 2,744 k-points, spin-polarised): 15 s (bands at 272 k-points) and 18 s (bands at 320 k-points) on 16 vCPUs (Intel Xeon).", "BoltzTraP2, band interpolation and Boltzmann transport, 2 runs (4 atoms, 12 bands): 18 s (110 irreducible k-points) and 20 s (272 irreducible k-points) on 4 vCPUs (AMD EPYC).", "Together these used 16 vCPU-minutes."]}}